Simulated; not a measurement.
{"formula": "Y2WO6", "space_group": "P2_12_12_1", "property": "band gap", "method": {"name": "HSE06, without phonons or spin–orbit coupling, but for the values that name the coupling", "program": "dft"}, "notes": ["HSE06's band edges were sought on its k-mesh, at points where the ground state's bands lie at or near their edges, and where its own levels pointed to a narrower gap. So a place that symmetry doesn't fix is usually taken from those bands, and is only rough.", "The change that spin–orbit coupling makes to the gap is from HSE06 made self-consistent with it.", "Coordinates of k are in the reciprocal axes of the conventional cell.", "The remaining notes are on the crystal's structure and ground state.", "A real form can lie above another if it is made at high pressure or temperature. DFT can also misrank two forms, as r²SCAN puts rutile above anatase, and hcp Co above bcc."], "caution": "The crystal's structure or ground state is in some doubt; see the notes after the results.", "structure": {"cell": {"a": 5.231, "b": 8.58, "c": 20.807}, "sites": [["Y", "4a", 0.0082, 0.2478, 0.3006], ["Y", "4a", 0.0427, 0.0859, 0.0652], ["Y", "4a", -0.0399, 0.2448, 0.568], ["Y", "4a", 0.0887, 0.1042, 0.8346], ["W", "4a", 0.0142, 0.4773, 0.811], ["W", "4a", 0.0675, 0.4813, 0.0569], ["O", "4a", 0.1023, 0.817, 0.4014], ["O", "4a", 0.1226, 0.8267, 0.633], ["O", "4a", 0.1791, 0.6218, 0.753], ["O", "4a", 0.2861, 0.6207, 0.0025], ["O", "4a", 0.1785, 0.1091, 0.3804], ["O", "4a", 0.2722, 0.5545, 0.8711], ["O", "4a", 0.2262, 0.3181, 0.7784], ["O", "4a", 0.2544, 0.9717, 0.7503], ["O", "4a", 0.2405, 0.3249, 0.016], ["O", "4a", 0.1851, 0.0457, 0.502], ["O", "4a", 0.208, 0.1263, 0.6407], ["O", "4a", 0.2928, 0.5482, 0.1212]], "relaxed_in": "r²SCAN", "starting_structure": "a calculated one from the Alexandria database"}, "values": {"band_gap_eV": 4.83, "gap_type": "indirect", "valence_top_at": "zone-boundary point k = (0, 0.5, 0.5)", "conduction_bottom_at": "Γ", "least_direct_gap_eV": 4.86, "least_direct_gap_at": "near k = (0.05, 0, 0)", "band_gap_with_spin_orbit_eV": 4.78, "least_direct_gap_with_spin_orbit_eV": 4.81}, "ground_state": {"method": "r²SCAN", "program": "dft", "energy_above_hull_meV_per_atom": 25, "band_gap_eV": 3.74, "band_gap_with_spin_orbit_eV": 3.69, "magnetic_order": "none"}, "notes_on_the_results": {"notes": ["The remaining notes are on the crystal's structure and ground state.", "The crystal's relaxation moved far from the starting structure.", "The crystal lies 25 meV per atom above another structure of this formula, one from the Materials Project in space group P2/c."], "on_the_method": {"known_error": "In our tests on 35 oxides of early transition metals to which it gave over 4 eV, HSE06's gap was always wider than the measured one, mostly an edge of absorption, by 1.0 eV on average."}}, "run_times": {"this_property": ["HSE06 single point with band energies, 2 runs (72 atoms): 2.8 min (6 k-points, bands at 4 k-points) and 3.1 min (8 k-points, bands at 5 k-points) on 32 vCPUs (Intel Xeon).", "HSE06+SOC single point with band energies (72 atoms, 6 k-points, bands at 4 k-points): 38 min on 32 vCPUs (Intel Xeon).", "Together these used 23 vCPU-hours."]}}